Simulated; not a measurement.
{"formula": "CaY2Te4", "space_group": "P2/m", "property": "Bader charges", "method": {"name": "r²SCAN+rVV10, with Bader's analysis of the density", "program": "our DFT code", "known_error": "In our tests on over 100 crystals, our DFT code's and VASP's mean charges of an element differed by 0.01 e in the median, and by about 0.3 e at most, in perchlorates, where our DFT code's match a calculation with all the electrons."}, "notes": ["Sites are numbered by element in the order of the structure's list, and are given only where an element's atoms differ by 0.05 e or more.", "A Bader charge is not an oxidation state: in a salt it's usually smaller, and in an alloy it also counts how the atoms share the space.", "Our own script averages the atoms' charges, and gives any maximum of the density on a bond between two like atoms of a non-metal or metalloid to those atoms.", "The values leave out spin–orbit coupling.", "The remaining notes are on the crystal's structure and ground state.", "Without spin–orbit coupling, a narrow gap in r²SCAN+rVV10 of a compound of Sb, Te, Hg or Tl can be too wide as well as too narrow.", "With spin–orbit coupling a gap in r²SCAN+rVV10 is usually too narrow, so it needn't be nearer the real one than the gap without."], "structure": {"cell": {"a": 7.498, "b": 4.386, "c": 7.654, "beta": 108.14}, "sites": [["Ca", "1a", 0, 0, 0], ["Y", "1f", 0, 0.5, 0.5], ["Y", "1g", 0.5, 0, 0.5], ["Te", "2m", 0.2474, 0, 0.7409], ["Te", "2n", 0.2597, 0.5, 0.2526]], "relaxed_in": "r²SCAN+rVV10", "starting_structure": "a calculated one from the Materials Project"}, "values": {"mean_charges_e": {"Ca": 1.47, "Y": 1.86, "Te": -1.3}, "charges_of_unlike_sites_e": {"Te1": -1.27, "Te2": -1.33}, "mean_basin_volumes_Å3": {"Ca": 14.7, "Y": 16.3, "Te": 47.8}}, "ground_state": {"method": "r²SCAN+rVV10", "program": "our DFT code", "energy_above_hull_meV_per_atom": 13, "magnetic_order": "none"}, "run_times": {"this_property": ["Our DFT code, r²SCAN+rVV10 single point with Bader charges (7 atoms, 150 k-points): 24 s on 4 vCPUs (AMD EPYC)."]}}